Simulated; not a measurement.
{"formula": "RbLiCe2Se4", "space_group": "Cmcm", "property": "Bader charges", "method": {"name": "r²SCAN+rVV10, with Bader's analysis of the density", "program": "our DFT code", "known_error": "In our tests on over 100 crystals, our DFT code's and VASP's mean charges of an element differed by 0.01 e in the median, and by about 0.3 e at most, in perchlorates, where our DFT code's match a calculation with all the electrons."}, "notes": ["Sites are numbered by element in the order of the structure's list, and are given only where an element's atoms differ by 0.05 e or more.", "A Bader charge is not an oxidation state: in a salt it's usually smaller, and in an alloy it also counts how the atoms share the space.", "Our own script averages the atoms' charges, and gives any maximum of the density on a bond between two like atoms of a non-metal or metalloid to those atoms.", "The remaining notes are on the crystal's structure and ground state.", "r²SCAN leaves the 4f electron of trivalent Ce at the Fermi level, which can make an insulator a metal. A partly filled 4f shell has several states in r²SCAN, and a calculation can end in one that is up to 0.1 eV per atom above the lowest.", "Beside the open 4f shell of trivalent Ce, Eu or Yb, the gap in r²SCAN+rVV10 usually opens at the 4f levels, and was 4 to 8 times too narrow in our tests on five oxides.", "r²SCAN+rVV10 can choose the wrong magnetic order, or give one to a crystal that really has none."], "structure": {"cell": {"a": 4.351, "b": 14.469, "c": 14.871}, "sites": [["Rb", "4c", 0, 0.1079, 0.25], ["Li", "4c", 0, 0.8355, 0.25], ["Ce", "8f", 0, 0.3663, 0.0605], ["Se", "4a", 0, 0, 0], ["Se", "4c", 0, 0.425, 0.25], ["Se", "8f", 0, 0.2624, 0.6103]], "relaxed_in": "r²SCAN+rVV10", "starting_structure": "a calculated one from the Alexandria database"}, "values": {"mean_charges_e": {"Rb": 0.81, "Li": 0.87, "Ce": 1.81, "Se": -1.32}, "charges_of_unlike_sites_e": {"Se1": -1.3, "Se2": -1.39, "Se3": -1.3}, "mean_basin_volumes_Å3": {"Rb": 28.4, "Li": 3.6, "Ce": 21.6, "Se": 39.7}}, "ground_state": {"method": "r²SCAN+rVV10", "program": "our DFT code", "energy_above_hull_meV_per_atom": 0, "magnetic_order": "antiferromagnetic"}, "run_times": {"this_property": ["Our DFT code, r²SCAN+rVV10 single point with Bader charges (16 atoms, 80 k-points, spin-polarised): 2.5 min on 16 vCPUs (Intel Xeon)."]}}